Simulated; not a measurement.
{"formula": "V2S3", "space_group": "P-1", "property": "band gap", "method": {"name": "HSE06, without phonons or spin–orbit coupling", "program": "dft", "known_error": "In our tests on 44 magnetic insulators of 3d metals, HSE06 missed the measured gap, mostly an edge of absorption, by 0.7 eV on average, and was usually too wide."}, "notes": ["Whether the gap is direct is judged in the zone of the magnetic cell, which is twice as large as the crystal's primitive cell and folds its bands.", "HSE06 can open a false gap in a magnetic chalcogenide, pnictide or intermetallic compound of V, Cr, Fe, Co or Ni that is really a metal, or make a real gap far too wide: in one of our tests three times the measured one.", "The remaining notes are on the crystal's structure and ground state.", "Without a U, r²SCAN can turn an insulating sulfide or selenide with moments into a metal, as r²SCAN did GaV₄S₈ in our tests, though most such metals had no gap in HSE06 either.", "r²SCAN can give a metal moments that are too large, or that the real one lacks, and can choose the wrong order.", "r²SCAN's large moments on V made several metals' volumes over 5% too large in our tests."], "structure": {"cell": {"a": 5.798, "b": 5.912, "c": 6.598, "alpha": 64.79, "beta": 64.59, "gamma": 61.47}, "sites": [["V", "1a", 0, 0, 0], ["V", "1h", 0.5, 0.5, 0.5], ["V", "2i", 0.1763, 0.1893, 0.4833], ["S", "2i", 0.0875, 0.4107, 0.7523], ["S", "2i", 0.2372, 0.9107, 0.2653], ["S", "2i", 0.4064, 0.7589, 0.7469]], "relaxed_in": "r²SCAN", "starting_structure": "a calculated one from the Alexandria database"}, "values": {"band_gap_eV": 0.71, "gap_type": "direct", "least_direct_gap_eV": 0.71}, "ground_state": {"method": "r²SCAN", "program": "dft", "energy_above_hull_meV_per_atom": 19, "band_gap_eV": 0.0, "magnetic_order": "antiferromagnetic"}, "notes_on_the_results": {"notes": ["The structure was relaxed as a metal's, since r²SCAN leaves it no gap.", "The remaining notes are on the crystal's structure and ground state.", "The crystal's relaxation began in space group P1 with 10 atoms in the primitive cell, and ended within 0.03 Å of the higher symmetry of space group P-1."]}, "run_times": {"this_property": ["HSE06 single point with band energies, 2 runs (20 atoms, 48 k-points, spin-polarised): 2.2 min (bands at 7 k-points) and 2.3 min (bands at 10 k-points) on 32 vCPUs (AMD EPYC).", "PBEsol+U single point, 6 runs (20 atoms, 8 k-points, spin-polarised): 14 to 17 s each on 4 vCPUs (AMD EPYC), summing to 92 s.", "PBEsol+U search for the lowest filling of the orbitals (20 atoms, 8 k-points, spin-polarised, light settings): 2.1 min on 4 vCPUs (AMD EPYC).", "HSE06 single point with band energies (20 atoms, 48 k-points, bands at 10 k-points, spin-polarised): 18 min on 32 vCPUs (AMD EPYC).", "Together these used 12 vCPU-hours."]}}